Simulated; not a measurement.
{"formula": "CdSc2S4", "space_group": "Fd-3m", "property": "the band gap in the modified Becke–Johnson potential, a semilocal stand-in for a hybrid", "method": {"name": "the mBJ potential, starting from the crystal as relaxed in r²SCAN", "program": "VASP 6.6.1", "run_in": "mBJ", "in_general": "Tran and Blaha's potential (2009) is made for gaps. It is self-consistent on the ground state's structure and magnetic order, without spin–orbit coupling. In our tests against measured gaps, it erred by 0.2 eV without bias for 29 common s–p semiconductors, where r²SCAN was 0.55 too low. mBJ averaged 0.7 too low for wide-gap insulators, 0.4 for empty d shells and 1.3 for copper(I). Open d shells can be far off. VASP gives the potential and its levels, and our own scripts find the band edges.", "caveats": ["The authors of mBJ fitted its two parameters to the measured band gaps of 23 solids, and this crystal may have been among them."]}, "structure": {"origin_choice": 2, "cell": {"a": 10.774}, "sites": [["Cd", "8a", 0.125, 0.125, 0.125], ["Sc", "16d", 0.5, 0.5, 0.5], ["S", "32e", 0.2603, 0.2603, 0.2603]], "relaxed_in": "r²SCAN", "starting_structure": "a calculated one from the Materials Project"}, "values": {"band_gap_in_mBJ_in_eV": 1.89, "excess_of_the_least_direct_gap_over_the_band_gap_in_mBJ_in_eV": 0}, "notes_on_the_results": {"notes": ["Band gap in mBJ, by VASP, on the structure that r²SCAN gave: 1.89 eV, direct, at Γ.", "The potential's strength c, which follows from the cell's mean of |∇ρ|/ρ, is 1.27. Becke and Johnson's own potential has c = 1.", "Band gap in r²SCAN itself, by our DFT code in the ground state: 1.36 eV, direct, at Γ."]}, "run_times": {"this_calculation": ["VASP, mBJ ground state and band-edge search (14 atoms, 3×3×3 k-mesh): 2.5 min on 16 vCPUs (AMD EPYC)."]}}